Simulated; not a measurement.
{"material": "amorphous Si₀.₉Al₀.₁O₁.₉₅ on monolayer WS₂", "family": "amorphous insulators on monolayer channels", "design": {"channel": "WS2", "host": "Si", "guest": "Al", "share": 0.1, "nitrogen": 0}, "what": "one cell of amorphous Si₀.₉Al₀.₁O₁.₉₅", "formula": "Al4O78Si36", "method": "Quenched from the melt with the learned potential PET-MAD, which also gave the vibrations, and relaxed with its cell in r²SCAN (our DFT code). The gap with vibrations is from one snapshot, so its difference from the gap at rest is noisy. A gap is at Γ. It passes over one filled level for every 20 anions, and up to as many empty ones that are spread over fewer than ten atoms. The optical permittivity is from r²SCAN in VASP.", "check_against_measurements": {"summary": "This method failed its check, against 20 barriers for holes by photoemission on MoS₂ and WS₂ of one or more layers. A change of insulator was 1.31 eV off (root mean square), where 0.5 was allowed and predicting no change gives 1.28. The values were 1.0 eV off, and the worst, one each of TiO₂ and ZnO, 2.5 eV. Three changes of channel on silica were 0.95 eV off, against 0.57. Six conduction edges by internal photoemission were from 0.4 eV too low to 1.4 eV too high. These figures are from before hydrogen was tethered to the anions in the melt. The channel's gap, which the barrier for electrons subtracts, is unchecked, as are the density, the permittivity and the bonds.", "properties": {}}, "caveats": ["By our own rule, a cell is partly crystallised if its cations' strongest Bragg peak is over half a perfect crystal's. Glassy ones have 0.15 to 0.4 of it, and some lie between.", "The hybrid's gaps of these glasses can miss those of real films by about 2 eV either way. Silica's is 9.9 eV against a measured 8.9 (Afanas'ev and Stesmans, 2000)."], "quench_ps": 13.8, "partly_crystallised": false, "density_g_cm3": 2.254, "optical_permittivity_zz": 2.153, "gap_ev": {"r2scan": 5.466, "hse06": 6.598, "dielectric_dependent_pbe0": 9.6, "dielectric_dependent_pbe0_with_vibrations": 9.193}, "cations": {"Al": {"anions_around": 3.75, "median_bond_angstrom": 1.722}, "Si": {"anions_around": 4.0, "median_bond_angstrom": 1.621}}, "largest_force_left_ev_angstrom": 0.036, "structure_from_learned_potential": {"lattice_angstrom": [[12.012, 0.0, 0.0], [0.0, 12.012, 0.0], [0.0, 0.0, 12.012]], "sites_fractional": [["Si", 0.1718, 0.983, 0.3739], ["O", 0.6825, 0.7418, 0.7566], ["Si", 0.0012, 0.6047, 0.9839], ["O", 0.5071, 0.0587, 0.3982], ["O", 0.2799, 0.7654, 0.1807], ["O", 0.6605, 0.5686, 0.6123], ["O", 0.2598, 0.3948, 0.8756], ["Si", 0.1233, 0.3291, 0.1736], ["O", 0.5184, 0.2796, 0.7654], ["Al", 0.6368, 0.3911, 0.0381], ["O", 0.2717, 0.5652, 0.7127], ["O", 0.2433, 0.0674, 0.2952], ["O", 0.6123, 0.9449, 0.6996], ["O", 0.8535, 0.6536, 0.683], ["Si", 0.7693, 0.0609, 0.2459], ["O", 0.9382, 0.0992, 0.5124], ["O", 0.0778, 0.2585, 0.8787], ["O", 0.5296, 0.4856, 0.022], ["O", 0.2096, 0.7006, 0.555], ["O", 0.7726, 0.7131, 0.4117], ["O", 0.231, 0.8613, 0.3713], ["O", 0.1228, 0.5455, 0.9728], ["O", 0.9541, 0.7741, 0.3118], ["O", 0.8956, 0.5595, 0.3092], ["O", 0.8779, 0.349, 0.8843], ["Si", 0.0513, 0.8567, 0.9957], ["Si", 0.2011, 0.2802, 0.9208], ["O", 0.7721, 0.1109, 0.372], ["Si", 0.2453, 0.8623, 0.8387], ["Si", 0.9427, 0.5799, 0.6176], ["Si", 0.4795, 0.1842, 0.4376], ["O", 0.433, 0.4377, 0.2555], ["Si", 0.323, 0.0958, 0.8074], ["O", 0.4823, 0.873, 0.2817], ["O", 0.9613, 0.6338, 0.4949], ["O", 0.3306, 0.5586, 0.0247], ["Si", 0.5687, 0.9651, 0.3226], ["Si", 0.3444, 0.5043, 0.6153], ["O", 0.5447, 0.276, 0.3643], ["O", 0.6537, 0.1164, 0.8216], ["O", 0.1839, 0.7696, 0.76], ["Si", 0.2355, 0.6191, 0.4513], ["Si", 0.8682, 0.1804, 0.4356], ["O", 0.3741, 0.8275, 0.8495], ["Si", 0.8439, 0.327, 0.6358], ["O", 0.0317, 0.8716, 0.1279], ["O", 0.1977, 0.3507, 0.0528], ["O", 0.4344, 0.8783, 0.0552], ["Si", 0.4752, 0.8279, 0.9405], ["O", 0.3775, 0.379, 0.6364], ["Al", 0.4218, 0.8036, 0.1733], ["O", 0.6652, 0.9059, 0.3961], ["O", 0.1807, 0.8677, 0.9573], ["Al", 0.0416, 0.0382, 0.5824], ["Si", 0.6974, 0.8054, 0.476], ["Si", 0.4309, 0.2603, 0.6674], ["Si", 0.2432, 0.7475, 0.3037], ["Si", 0.1795, 0.6606, 0.6819], ["Si", 0.9495, 0.2499, 0.8311], ["O", 0.9418, 0.2348, 0.335], ["O", 0.5965, 0.3188, 0.1565], ["Si", 0.5744, 0.0084, 0.813], ["Si", 0.7282, 0.6191, 0.7191], ["Si", 0.2361, 0.4794, 0.9797], ["O", 0.3247, 0.1827, 0.7043], ["O", 0.3455, 0.2074, 0.422], ["O", 0.3448, 0.6624, 0.3692], ["O", 0.6415, 0.0253, 0.2229], ["O", 0.012, 0.734, 0.9608], ["O", 0.851, 0.9537, 0.2295], ["O", 0.4478, 0.0535, 0.8244], ["O", 0.9508, 0.5831, 0.1058], ["O", 0.4467, 0.5867, 0.5922], ["O", 0.5006, 0.2015, 0.5687], ["O", 0.1574, 0.0177, 0.5027], ["O", 0.9206, 0.5535, 0.893], ["O", 0.2001, 0.2802, 0.2685], ["O", 0.8688, 0.381, 0.1897], ["Si", 0.4966, 0.3183, 0.2427], ["O", 0.7684, 0.8514, 0.5814], ["O", 0.0616, 0.5954, 0.6809], ["Si", 0.6448, 0.2519, 0.8059], ["Si", 0.4638, 0.5946, 0.0414], ["O", 0.5797, 0.9054, 0.9019], ["O", 0.8187, 0.1604, 0.1658], ["O", 0.9005, 0.1267, 0.8534], ["O", 0.2432, 0.9891, 0.7875], ["O", 0.7304, 0.5199, 0.8101], ["O", 0.6588, 0.3071, 0.9235], ["O", 0.4711, 0.6531, 0.1706], ["O", 0.2658, 0.4994, 0.5004], ["O", 0.8907, 0.4543, 0.619], ["O", 0.7573, 0.4732, 0.0241], ["O", 0.8152, 0.9263, 0.7829], ["O", 0.9786, 0.9448, 0.9271], ["O", 0.8195, 0.2792, 0.5129], ["Si", 0.5635, 0.6143, 0.5292], ["Si", 0.9687, 0.8914, 0.246], ["O", 0.7341, 0.2985, 0.7111], ["O", 0.3991, 0.222, 0.2125], ["O", 0.1517, 0.6548, 0.3491], ["O", 0.0489, 0.971, 0.319], ["Si", 0.7212, 0.8639, 0.7076], ["O", 0.5836, 0.7479, 0.5207], ["Si", 0.8147, 0.4694, 0.9055], ["Si", 0.9078, 0.2528, 0.2051], ["Si", 0.9426, 0.4932, 0.2043], ["Al", 0.4595, 0.5712, 0.3007], ["O", 0.0127, 0.9967, 0.7137], ["O", 0.9506, 0.2656, 0.6964], ["O", 0.026, 0.2441, 0.1355], ["O", 0.2759, 0.1705, 0.9144], ["Si", 0.8973, 0.6727, 0.3817], ["O", 0.5573, 0.5667, 0.4049], ["O", 0.5015, 0.6953, 0.9599], ["Si", 0.9248, 0.9981, 0.8159], ["Si", 0.2976, 0.1914, 0.297], ["O", 0.0724, 0.4463, 0.213]]}, "structure_after_r2scan": {"lattice_angstrom": [[12.082, -0.182, 0.201], [-0.182, 11.769, -0.078], [0.201, -0.078, 12.272]], "sites_fractional": [["Si", 0.1691, 0.9841, 0.3706], ["O", 0.6781, 0.7406, 0.7522], ["Si", 0.0042, 0.6045, 0.9843], ["O", 0.5013, 0.0576, 0.3994], ["O", 0.2765, 0.755, 0.1869], ["O", 0.6567, 0.5613, 0.6147], ["O", 0.2614, 0.399, 0.8755], ["Si", 0.1259, 0.3257, 0.1724], ["O", 0.5221, 0.2789, 0.7572], ["Al", 0.6387, 0.3948, 0.0357], ["O", 0.2624, 0.5608, 0.7124], ["O", 0.2484, 0.066, 0.2938], ["O", 0.6093, 0.9445, 0.7059], ["O", 0.85, 0.6596, 0.6743], ["Si", 0.7679, 0.0531, 0.2531], ["O", 0.9354, 0.0928, 0.508], ["O", 0.0756, 0.2643, 0.8713], ["O", 0.5313, 0.4868, 0.0279], ["O", 0.218, 0.7012, 0.5591], ["O", 0.7795, 0.7211, 0.4113], ["O", 0.2196, 0.8576, 0.37], ["O", 0.1278, 0.5527, 0.9698], ["O", 0.9659, 0.7723, 0.3055], ["O", 0.8983, 0.5584, 0.3082], ["O", 0.8744, 0.3487, 0.8791], ["Si", 0.0469, 0.8651, 0.9938], ["Si", 0.197, 0.2821, 0.9153], ["O", 0.7693, 0.107, 0.3759], ["Si", 0.2444, 0.8601, 0.843], ["Si", 0.9412, 0.5862, 0.6107], ["Si", 0.4784, 0.1882, 0.4322], ["O", 0.4411, 0.4372, 0.2574], ["Si", 0.3237, 0.0945, 0.8059], ["O", 0.4763, 0.8674, 0.2864], ["O", 0.9612, 0.6404, 0.4904], ["O", 0.331, 0.5543, 0.0344], ["Si", 0.5638, 0.961, 0.3279], ["Si", 0.3418, 0.5029, 0.619], ["O", 0.5511, 0.2756, 0.357], ["O", 0.6527, 0.1195, 0.8243], ["O", 0.1828, 0.7655, 0.7661], ["Si", 0.2422, 0.6155, 0.4576], ["Si", 0.8679, 0.1759, 0.4362], ["O", 0.3697, 0.8238, 0.8606], ["Si", 0.8468, 0.3267, 0.6342], ["O", 0.025, 0.8883, 0.1224], ["O", 0.1919, 0.3506, 0.0477], ["O", 0.4277, 0.8807, 0.0625], ["Si", 0.4683, 0.8293, 0.9486], ["O", 0.3773, 0.3785, 0.6423], ["Al", 0.4169, 0.8025, 0.177], ["O", 0.6569, 0.9035, 0.3996], ["O", 0.1774, 0.8752, 0.9585], ["Al", 0.0376, 0.0389, 0.5774], ["Si", 0.6997, 0.809, 0.4779], ["Si", 0.4344, 0.2605, 0.6642], ["Si", 0.2402, 0.7396, 0.3089], ["Si", 0.178, 0.6601, 0.6818], ["Si", 0.9491, 0.2528, 0.8246], ["O", 0.9413, 0.2338, 0.3359], ["O", 0.6049, 0.3203, 0.153], ["Si", 0.5708, 0.0096, 0.8178], ["Si", 0.7266, 0.6177, 0.7157], ["Si", 0.2356, 0.4817, 0.9806], ["O", 0.3303, 0.1768, 0.7021], ["O", 0.3474, 0.2155, 0.4143], ["O", 0.3473, 0.6637, 0.3723], ["O", 0.6408, 0.0186, 0.229], ["O", 0.0086, 0.7373, 0.9675], ["O", 0.8474, 0.9443, 0.2409], ["O", 0.4457, 0.0554, 0.8294], ["O", 0.9565, 0.5766, 0.1048], ["O", 0.4448, 0.5897, 0.5985], ["O", 0.4993, 0.2089, 0.5596], ["O", 0.1532, 0.0217, 0.4967], ["O", 0.9276, 0.5542, 0.8916], ["O", 0.2085, 0.281, 0.2582], ["O", 0.872, 0.3754, 0.1886], ["Si", 0.505, 0.3181, 0.2398], ["O", 0.7665, 0.8621, 0.5804], ["O", 0.0568, 0.6006, 0.6731], ["Si", 0.6441, 0.2556, 0.8029], ["Si", 0.463, 0.5939, 0.0495], ["O", 0.5734, 0.9087, 0.9069], ["O", 0.821, 0.1512, 0.172], ["O", 0.8996, 0.127, 0.8481], ["O", 0.246, 0.9835, 0.7842], ["O", 0.7368, 0.5225, 0.8082], ["O", 0.6522, 0.3174, 0.9163], ["O", 0.4707, 0.6537, 0.1759], ["O", 0.2702, 0.4944, 0.5049], ["O", 0.891, 0.4569, 0.6135], ["O", 0.7605, 0.4779, 0.0199], ["O", 0.8132, 0.9245, 0.7814], ["O", 0.9783, 0.9456, 0.9182], ["O", 0.8223, 0.2753, 0.5152], ["Si", 0.5635, 0.6107, 0.5349], ["Si", 0.97, 0.8946, 0.2442], ["O", 0.7368, 0.2992, 0.71], ["O", 0.4078, 0.2187, 0.2095], ["O", 0.1556, 0.6401, 0.3609], ["O", 0.049, 0.978, 0.3149], ["Si", 0.7184, 0.8661, 0.7062], ["O", 0.5897, 0.7458, 0.5289], ["Si", 0.8166, 0.4724, 0.9015], ["Si", 0.9102, 0.2469, 0.2088], ["Si", 0.9472, 0.4904, 0.2045], ["Al", 0.4633, 0.5733, 0.3057], ["O", 0.0113, 0.9978, 0.7072], ["O", 0.9523, 0.2689, 0.6925], ["O", 0.0291, 0.235, 0.1404], ["O", 0.2688, 0.1707, 0.908], ["Si", 0.9015, 0.6751, 0.3793], ["O", 0.554, 0.5659, 0.4113], ["O", 0.4976, 0.6966, 0.9677], ["Si", 0.9248, 0.9967, 0.811], ["Si", 0.3029, 0.1934, 0.2922], ["O", 0.0752, 0.4442, 0.2136]]}, "run_times": ["r²SCAN and HSE06 on the channel in our DFT code, 2 runs (3 to 12 atoms): 22 to 28 s each on 16 vCPUs (AMD EPYC, Intel Xeon).", "melt, quench and vibrations of the glass with PET-MAD, 6 runs (118 atoms): 2,426 to 2,746 s each on 4 vCPUs (AMD EPYC).", "r²SCAN relaxation of the glass in our DFT code, 6 runs (118 atoms): 82 to 181 s each on 16 vCPUs (AMD EPYC, Intel Xeon).", "levels of the glass in our DFT code, once with HSE06 and twice with dielectric-dependent PBE0, 6 runs (118 atoms): 219 to 574 s each on 16 vCPUs (AMD EPYC, Intel Xeon).", "melt and quench of the film with PET-MAD, 16 runs (139 atoms): 1,039 to 2,662 s each on 4 vCPUs (AMD EPYC, Intel Xeon).", "relaxation of the sheet on the film with PET-MAD and D3, 16 runs (175 atoms): 372 to 1,192 s each on 4 vCPUs (AMD EPYC).", "r²SCAN+rVV10 relaxation of the stack in our DFT code, 16 runs (175 atoms): 63 to 124 s each on 16 vCPUs (AMD EPYC, Intel Xeon)."]}